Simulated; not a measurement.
{"material": "amorphous SiO₂/largely crystalline HfO₂ with an oxide layer of 75% Al and 25% Sn", "family": "dipole layers between amorphous silica and largely crystalline hafnia", "design": {"dopant": "Sn", "codopant": "Al", "share": 75}, "added_cations_1e14_per_cm2": {"Al": 5.44, "Sn": 1.81}, "method": "Learned potentials made this structure. NEP89 quenched the two films, and PET-MAD relaxed them, and then, with every mass set to 25 u, melted the middle of the stack at 5000 K, held it at 3200 K for 4.5 ps, cooled it to 1400 K in 9 ps and then to 100 K, and relaxed it. r²SCAN at 500 eV (PAW, Γ point, dipole correction) then relaxed it for up to 12 steps, towards 0.12 eV/Å. Atoms tagged 0 stayed where the potentials put them, and those tagged 2 moved as one body. The undoped stacks' and crystalline oxides' values were calculated beforehand in the DFT code, with the same PAW files. A threshold shift is the vacuum step of a blank, which is the same stack with a layer of HfO₂, less this stack's.", "check_against_measurements": "This method missed its check: for six elements, differences between mean shifts were 0.32 V off, where 0.25 was allowed and predicting no change gives 0.44. That supports a large change's direction, and not its size. The other quantities are unchecked. Measured with Al alone, in other stacks: +40 mV for each 10¹⁴/cm² (Suarez-Segovia et al., IEEE Electron Device Letters), and +0.12 V for 0.56 nm of its oxide (Zheng et al., IEEE Transactions on Electron Devices, 2022). No measured shift was compared for Sn.", "limits": "There is no silicon channel, gate metal or fixed charge, and the layer was put at the interface by hand. The potentials have no explicit long-range electrostatics. PET-MAD's energies favour large dipoles more than r²SCAN's do, so it probably exaggerates differences between layers. The slab's free faces can set its gap. The melt's height is fixed by an assumed volume for each oxide, which the added thickness mostly repeats.", "note": "This is one small glass. Its step scatters from glass to glass by 0.6 to 1.2 V, depending on the layer, so only the mean of many is a prediction. A state's shares are as the DFT code divides it among the atoms, and another division would give other shares.", "zero_of_the_shifts": "The blank only adds HfO₂ to HfO₂, which should shift nothing, yet its vacuum step lies 0.26 ± 0.05 V from that of the stack with no layer, for an unknown cause. So the zero of these shifts is unsure by about that much, and those from the blank were mostly more negative than the measured ones. This layer's mean shift is negative from the blank and positive from the stack with no layer, so the calculation doesn't show which way it moves a threshold.", "threshold_shift_of_all_cells_V": {"mean": -0.05, "standard_error": 0.076, "cells": 117, "mean_from_the_stack_with_no_layer": 0.253}, "left_out_of_the_mean_because": "the gap was under 0.2 eV", "r2SCAN": {"vacuum_step_hafnia_less_silica_eV": 0.097, "slab_gap_eV": 0.031, "highest_filled_state_shares": {"O": 0.95, "Si": 0.0, "Hf": 0.03, "Al": 0.02, "Sn": 0.0}, "lowest_empty_state_shares": {"O": 0.57, "Si": 0.03, "Hf": 0.0, "Al": 0.01, "Sn": 0.39}, "threshold_shift_V": -1.597, "largest_force_left_eV_per_angstrom": 0.534, "dopants": {"Al": {"effective_coordination_number": 4.06, "oxygen_bond_angstrom": 1.796, "share_of_its_oxygens_on_Si": 0.32, "share_of_its_oxygens_on_Hf": 0.64}, "Sn": {"effective_coordination_number": 3.62, "oxygen_bond_angstrom": 2.007, "share_of_its_oxygens_on_Si": 0.25, "share_of_its_oxygens_on_Hf": 0.62}}, "Si_O_Si_bridges": 41, "oxygens_on_one_Si": 14, "O_O_bonds": 0}, "structure_from_the_learned_potentials": {"cell_angstrom": [10.5, 10.5, 29.0], "elements": "O Si O O O O Si O O O Si O O O Si O O Si O Si O Si O O O Si O Si Si O Si Si O O O O Si O O O O O Si O O O O O Si Si Si Si O O O O O O O O Si O O Si Si Si O O Si O Si O O Hf O Hf Hf Hf Hf O Hf O Hf Hf O O Hf O Hf O Hf O Hf O O Hf O O O Hf O Hf O O O O O O O O O O Hf O O O O O O O O O O O Hf Hf Hf O Hf O O Hf O O O O Hf O Hf O Hf O O O Al O O O O Al Al O O O Sn Al O Sn O O Al O O Al O", "tags": "010100001001101001000101011101000010001111011110110101011011111010010011112211221221121212112222111112212221122121222111122212211112121112222121111111111111111111111", "positions_angstrom": [[2.121, 7.28, 5.328], [4.038, 10.345, 11.271], [10.264, 1.556, 8.063], [6.856, 5.874, 15.54], [2.691, 8.242, 7.818], [8.355, 8.876, 6.883], [4.831, 10.38, 6.212], [0.05, 10.174, 6.102], [1.187, 7.856, 16.258], [6.27, 8.581, 8.451], [0.687, 0.964, 6.84], [0.4, 8.852, 12.001], [1.369, 2.609, 10.017], [10.127, 7.461, 5.699], [0.577, 7.368, 11.361], [0.096, 8.623, 8.115], [5.405, 4.219, 6.478], [6.59, 9.024, 9.981], [1.073, 3.748, 7.668], [0.381, 2.865, 8.822], [3.674, 9.359, 5.634], [8.341, 3.591, 10.108], [3.021, 3.514, 5.805], [7.5, 10.412, 10.045], [0.8, 4.905, 5.344], [2.834, 3.833, 16.136], [3.08, 3.759, 17.856], [6.704, 0.232, 15.625], [0.868, 6.426, 5.912], [7.26, 7.722, 10.645], [1.425, 3.586, 6.093], [3.498, 0.993, 8.435], [4.831, 1.484, 5.738], [4.603, 10.494, 7.804], [4.319, 0.623, 12.671], [6.742, 6.724, 6.721], [9.913, 8.779, 6.653], [4.023, 2.496, 8.037], [3.564, 0.798, 10.018], [10.32, 5.396, 14.265], [6.288, 1.645, 11.656], [9.641, 6.806, 10.915], [6.857, 8.356, 6.965], [0.617, 3.697, 12.39], [1.307, 6.312, 12.338], [9.662, 3.857, 9.241], [5.232, 9.389, 10.77], [1.055, 6.288, 7.531], [1.07, 5.0, 13.303], [8.095, 6.485, 11.279], [1.317, 7.613, 8.421], [5.544, 1.629, 13.095], [0.813, 2.128, 5.69], [1.734, 10.13, 14.014], [2.126, 0.716, 7.582], [1.057, 1.025, 11.987], [3.039, 2.937, 11.864], [6.137, 9.443, 5.969], [7.176, 2.639, 9.38], [1.487, 7.362, 9.988], [1.463, 10.013, 12.452], [8.73, 2.3, 11.113], [2.538, 4.663, 13.947], [5.452, 5.758, 7.092], [7.413, 1.462, 10.542], [3.242, 7.932, 6.3], [4.287, 6.706, 6.485], [2.753, 9.458, 11.62], [4.372, 2.923, 6.494], [5.309, 5.519, 8.698], [1.509, 2.544, 11.647], [7.864, 6.404, 12.855], [4.583, 9.734, 20.021], [9.765, 3.358, 19.432], [2.615, 3.276, 21.651], [4.366, 4.69, 22.136], [6.194, 3.0, 19.52], [0.674, 0.544, 18.37], [4.365, 9.937, 22.15], [6.12, 5.802, 21.856], [4.295, 5.512, 18.302], [9.614, 3.272, 21.655], [0.865, 4.688, 22.136], [2.372, 7.858, 19.623], [6.527, 9.144, 15.302], [2.615, 0.55, 21.854], [9.439, 8.526, 19.604], [4.364, 8.563, 23.622], [8.721, 6.485, 14.63], [7.861, 3.315, 23.609], [0.519, 6.119, 17.37], [2.626, 2.349, 15.534], [9.616, 2.021, 23.238], [2.615, 8.524, 21.666], [4.362, 3.318, 23.607], [0.866, 9.936, 22.15], [2.552, 1.186, 18.235], [2.452, 6.316, 18.245], [0.816, 9.652, 20.037], [2.655, 2.819, 19.545], [7.751, 9.624, 20.088], [7.867, 4.688, 22.14], [0.865, 6.122, 23.667], [8.265, 0.422, 16.136], [4.366, 0.879, 23.667], [6.112, 3.278, 21.652], [6.113, 8.525, 21.667], [5.128, 3.088, 13.632], [7.798, 2.116, 18.82], [0.866, 0.878, 23.668], [0.868, 3.316, 23.607], [5.731, 9.029, 17.825], [2.616, 7.269, 23.246], [0.431, 7.184, 19.217], [7.871, 6.122, 23.67], [9.615, 0.545, 21.859], [6.118, 0.55, 21.856], [9.244, 8.387, 14.366], [9.274, 7.098, 16.637], [8.009, 7.126, 19.596], [6.241, 6.561, 18.112], [9.617, 5.8, 21.852], [9.614, 8.521, 21.665], [4.365, 6.123, 23.666], [6.093, 8.242, 19.6], [7.864, 9.935, 22.152], [6.116, 2.026, 23.237], [6.086, 4.21, 17.936], [4.36, 0.135, 18.082], [0.775, 1.929, 19.868], [1.48, 4.743, 16.318], [2.616, 2.026, 23.236], [4.066, 7.284, 16.287], [2.614, 5.802, 21.851], [5.782, 0.908, 16.807], [0.946, 4.385, 19.969], [5.955, 7.596, 16.318], [7.866, 0.877, 23.672], [9.617, 7.268, 23.246], [0.866, 8.563, 23.622], [6.117, 7.271, 23.248], [4.38, 4.5, 15.998], [7.861, 8.562, 23.623], [9.999, 2.155, 17.732], [8.325, 1.975, 17.056], [4.546, 5.224, 11.749], [0.78, 0.194, 16.308], [6.472, 0.95, 14.201], [4.605, 1.821, 19.397], [7.784, 5.634, 18.652], [6.196, 4.202, 16.057], [9.373, 4.94, 18.112], [3.486, 10.101, 16.083], [9.712, 9.583, 17.947], [10.012, 9.109, 15.998], [2.812, 8.502, 16.483], [4.326, 7.079, 19.73], [3.796, 5.005, 9.958], [7.805, 4.445, 20.044], [7.783, 5.006, 10.634], [2.243, 0.642, 15.364], [2.753, 9.084, 18.18], [7.566, 3.152, 16.033], [3.875, 4.081, 12.905], [4.34, 4.381, 20.007]]}, "structure_after_r2SCAN": {"cell_angstrom": [10.5, 10.5, 29.0], "elements": "O Si O O O O Si O O O Si O O O Si O O Si O Si O Si O O O Si O Si Si O Si Si O O O O Si O O O O O Si O O O O O Si Si Si Si O O O O O O O O Si O O Si Si Si O O Si O Si O O Hf O Hf Hf Hf Hf O Hf O Hf Hf O O Hf O Hf O Hf O Hf O O Hf O O O Hf O Hf O O O O O O O O O O Hf O O O O O O O O O O O Hf Hf Hf O Hf O O Hf O O O O Hf O Hf O Hf O O O Al O O O O Al Al O O O Sn Al O Sn O O Al O O Al O", "tags": "010100001001101001000101011101000010001111011110110101011011111010010011112211221221121212112222111112212221122121222111122212211112121112222121111111111111111111111", "positions_angstrom": [[2.121, 7.28, 5.328], [3.951, 10.216, 11.236], [10.264, 1.556, 8.063], [6.779, 5.21, 15.587], [2.691, 8.242, 7.818], [8.355, 8.876, 6.883], [4.831, 10.38, 6.212], [0.05, 10.174, 6.102], [1.074, 7.169, 16.345], [6.27, 8.581, 8.451], [0.687, 0.964, 6.84], [0.278, 8.85, 11.899], [1.441, 2.557, 9.927], [10.127, 7.461, 5.699], [0.496, 7.331, 11.35], [0.096, 8.623, 8.115], [5.405, 4.219, 6.478], [6.534, 8.96, 10.002], [1.073, 3.748, 7.668], [0.381, 2.865, 8.822], [3.674, 9.359, 5.634], [8.331, 3.559, 10.157], [3.021, 3.514, 5.805], [7.396, 10.398, 10.1], [0.8, 4.905, 5.344], [2.783, 3.131, 16.414], [2.941, 3.025, 18.072], [6.563, -0.441, 15.736], [0.868, 6.426, 5.912], [7.193, 7.673, 10.71], [1.425, 3.586, 6.093], [3.498, 0.993, 8.435], [4.831, 1.484, 5.738], [4.603, 10.494, 7.804], [4.258, 0.467, 12.622], [6.742, 6.724, 6.721], [9.913, 8.779, 6.653], [4.023, 2.496, 8.037], [3.59, 0.768, 10.011], [10.319, 5.016, 14.192], [6.4, 1.538, 11.99], [9.562, 6.713, 10.912], [6.857, 8.356, 6.965], [0.747, 3.648, 12.199], [1.192, 6.32, 12.385], [9.591, 3.798, 9.225], [5.15, 9.276, 10.736], [1.055, 6.288, 7.531], [1.105, 4.909, 13.223], [8.039, 6.434, 11.343], [1.317, 7.613, 8.421], [5.472, 1.282, 13.329], [0.813, 2.128, 5.69], [1.63, 9.956, 13.956], [2.126, 0.716, 7.582], [1.206, 0.992, 11.929], [3.236, 2.92, 11.681], [6.137, 9.443, 5.969], [6.868, 2.714, 9.691], [1.399, 7.306, 9.98], [1.404, 9.932, 12.409], [8.72, 2.212, 11.031], [2.605, 4.618, 13.758], [5.452, 5.758, 7.092], [7.339, 1.363, 10.761], [3.242, 7.932, 6.3], [4.287, 6.706, 6.485], [2.66, 9.339, 11.529], [4.372, 2.923, 6.494], [5.309, 5.519, 8.698], [1.671, 2.492, 11.539], [7.794, 6.112, 12.863], [4.447, 8.926, 20.135], [9.674, 2.608, 19.571], [2.53, 2.433, 21.791], [4.281, 3.847, 22.277], [6.106, 2.208, 19.692], [0.556, -0.225, 18.528], [4.28, 9.094, 22.29], [6.035, 4.959, 21.997], [4.217, 4.763, 18.525], [9.529, 2.429, 21.795], [0.78, 3.845, 22.277], [2.305, 7.141, 19.726], [6.404, 8.484, 15.367], [2.53, -0.293, 21.994], [9.338, 7.694, 19.749], [4.279, 7.72, 23.762], [8.646, 5.938, 14.69], [7.776, 2.472, 23.75], [0.446, 5.4, 17.454], [2.604, 1.726, 15.666], [9.531, 1.178, 23.379], [2.53, 7.681, 21.807], [4.277, 2.475, 23.748], [0.781, 9.093, 22.29], [2.423, 0.436, 18.354], [2.415, 5.618, 18.3], [0.744, 8.835, 20.146], [2.53, 2.007, 19.724], [7.656, 8.795, 20.206], [7.782, 3.845, 22.28], [0.78, 5.279, 23.808], [8.131, -0.244, 16.211], [4.281, 0.036, 23.807], [6.028, 2.435, 21.793], [6.028, 7.682, 21.807], [5.03, 2.727, 13.869], [7.657, 1.318, 18.911], [0.781, 0.035, 23.809], [0.783, 2.474, 23.748], [5.607, 8.302, 17.928], [2.531, 6.426, 23.386], [0.364, 6.407, 19.28], [7.786, 5.279, 23.811], [9.53, -0.298, 21.999], [6.032, -0.293, 21.997], [9.179, 7.83, 14.453], [9.197, 6.369, 16.649], [7.903, 6.305, 19.651], [6.075, 5.858, 18.18], [9.532, 4.957, 21.993], [9.529, 7.678, 21.806], [4.28, 5.28, 23.806], [6.002, 7.483, 19.714], [7.779, 9.092, 22.292], [6.031, 1.183, 23.378], [6.144, 3.54, 18.129], [4.243, -0.61, 18.211], [0.65, 1.12, 20.028], [1.463, 4.072, 16.34], [2.531, 1.184, 23.376], [3.95, 6.664, 16.171], [2.529, 4.959, 21.992], [5.629, 0.195, 16.911], [0.881, 3.576, 20.084], [5.802, 6.93, 16.396], [7.781, 0.034, 23.812], [9.532, 6.425, 23.386], [0.781, 7.72, 23.762], [6.032, 6.428, 23.388], [4.316, 3.833, 16.277], [7.776, 7.719, 23.764], [9.893, 1.409, 17.874], [8.225, 1.266, 17.18], [5.073, 4.824, 11.971], [0.669, -0.511, 16.418], [6.264, 0.365, 14.338], [4.517, 1.038, 19.499], [7.625, 4.788, 18.754], [6.144, 3.58, 16.231], [9.287, 4.198, 18.214], [3.329, 9.424, 16.13], [9.585, 8.82, 18.088], [9.904, 8.422, 16.151], [2.7, 7.816, 16.533], [4.231, 6.298, 19.902], [5.18, 4.205, 10.168], [7.757, 3.625, 20.181], [7.652, 4.972, 10.541], [2.12, 0.048, 15.524], [2.682, 8.338, 18.246], [7.456, 2.456, 16.146], [3.979, 3.848, 13.017], [4.288, 3.56, 20.153]]}, "run_times": ["melt and quench of 2 cells with the learned potential PET-MAD, 64 runs (165 atoms): 2,051 to 6,573 s each on 4 vCPUs (AMD EPYC, Intel Xeon).", "r²SCAN relaxation, 127 runs (165 atoms): 98 to 1,062 s each on 16 vCPUs (AMD EPYC, Intel Xeon).", "HSE06 single point, 3 runs (165 atoms): 389 to 684 s each on 16 vCPUs (AMD EPYC)."]}